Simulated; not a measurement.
{"material": "amorphous Ca₀.₆Ti₀.₄O₁.₄ on 4H-SiC", "family": "amorphous insulators on GaN and silicon carbide", "design": {"channel": "4H-SiC", "host": "Ca", "guest": "Ti", "share": 0.4, "nitrogen": 0}, "what": "one periodic stack of amorphous Ca₀.₆Ti₀.₄O₁.₄ and 4H-SiC(0001), with two interfaces", "formula": "Ca25Ti17C120H24O71Si120", "method": "Quenched from the melt with the learned potential PET-MAD, and partly relaxed in r²SCAN with the channel's inner planes held. The barriers use this stack's line-up, HSE06 edges for the channel, and dielectric-dependent PBE0 edges for the vibrating glass. The channel is two mirrored halves, whose backs are capped with hydrogen and face each other across a gap.", "check_against_measurements": {"summary": "Barriers for holes were compared with 18 photoemission values from three groups, mostly of simple oxides on GaN. A change of insulator within one group's values was 0.63 eV off, against 1.03 eV for predicting no change, but among the metal oxides alone it was hardly better than predicting no change. Barriers for electrons failed the same check (1.6 eV off, no better than no change), and oxynitrides, the interface's own dipole and the other properties are unchecked.", "properties": {"barrier for holes": {"bar": "missed, with an error in a change of 0.63 eV, where 0.5 was allowed and predicting no change gives 1.03", "least_change_taken_as_resolved": "0.65 eV"}}, "failed": {"barrier for electrons": "an error in a change of 1.63 eV, against a bar of 0.50 and 1.60 for predicting no change"}}, "known_limit": "Against 12 measured cases on GaN and SiC, ten of this method's conduction edges were within about 0.8 eV, as often high as low. MgO's was about 3 eV too low, and that of an oxide of Al and Ti 1.5 eV too high. So a change in the barrier for electrons between insulators was no better than predicting none.", "caveats": ["By our own rule, a cell is partly crystallised if its cations' strongest Bragg peak is over half a perfect crystal's. Glassy ones have 0.15 to 0.4 of it, and some lie between.", "The hybrid's gaps of these glasses can miss those of real films by about 2 eV either way. Silica's is 9.9 eV against a measured 8.9 (Afanas'ev and Stesmans, 2000), and MgO's barriers on GaN are 2.3 eV for holes and 0.1 for electrons, against a measured 1.2 and 2.8 (Supardan and colleagues, 2019)."], "quench_ps": 13.8, "partly_crystallised": false, "strongest_bragg_peak_of_the_cations": 0.227, "barriers_ev": {"electrons": 0.371, "holes": 2.451}, "r2scan_gap_at_one_k_point_ev": 0.799, "largest_force_left_ev_angstrom": 0.117, "structure_from_learned_potential": {"lattice_angstrom": [[9.228, 5.328, 0.0], [-9.228, 5.328, 0.0], [0.0, 0.0, 46.355]], "sites_fractional": [["Si", 0.0004, 0.504, 0.5881], ["Si", 0.1661, 0.8365, 0.5923], ["Si", 0.9959, 0.9994, 0.5909], ["Si", 0.1652, 0.3373, 0.5916], ["Si", 0.3338, 0.669, 0.5931], ["Si", 0.332, 0.1692, 0.5927], ["Si", 0.4991, 0.5024, 0.5914], ["Si", 0.6655, 0.8382, 0.593], ["Si", 0.499, 0.0034, 0.5926], ["Si", 0.6688, 0.337, 0.5913], ["Si", 0.8315, 0.6678, 0.5905], ["Si", 0.8314, 0.1681, 0.5916], ["C", 0.1689, 0.6709, 0.5779], ["C", 0.3321, 0.0026, 0.5784], ["C", 0.1654, 0.1688, 0.5783], ["C", 0.333, 0.5027, 0.578], ["C", 0.4987, 0.8358, 0.5786], ["C", 0.5005, 0.3352, 0.5784], ["C", 0.666, 0.6702, 0.5783], ["C", 0.831, 0.0023, 0.5776], ["C", 0.6658, 0.1694, 0.5781], ["C", 0.8321, 0.5022, 0.5767], ["C", 0.999, 0.8334, 0.5776], ["C", 0.998, 0.3348, 0.5774], ["Si", 0.1679, 0.6681, 0.537], ["Si", 0.3329, 0.0003, 0.5375], ["Si", 0.1667, 0.1671, 0.5374], ["Si", 0.3334, 0.5007, 0.5373], ["Si", 0.4997, 0.8336, 0.5377], ["Si", 0.4998, 0.3333, 0.5373], ["Si", 0.6664, 0.6676, 0.5373], ["Si", 0.8325, 0.0003, 0.5371], ["Si", 0.6663, 0.1668, 0.5372], ["Si", 0.8326, 0.5002, 0.5363], ["Si", 0.0, 0.8332, 0.537], ["Si", 0.9995, 0.3329, 0.5367], ["C", 0.1667, 0.5, 0.5234], ["C", 0.3333, 0.8333, 0.5234], ["C", 0.1667, 1.0, 0.5234], ["C", 0.3333, 0.3333, 0.5234], ["C", 0.5, 0.6667, 0.5234], ["C", 0.5, 0.1667, 0.5234], ["C", 0.6667, 0.5, 0.5234], ["C", 0.8333, 0.8333, 0.5234], ["C", 0.6667, 1.0, 0.5234], ["C", 0.8333, 0.3333, 0.5234], ["C", 0.0, 0.6667, 0.5234], ["C", 0.0, 0.1667, 0.5234], ["Si", 0.1667, 0.5, 0.4825], ["Si", 0.3333, 0.8333, 0.4825], ["Si", 0.1667, 1.0, 0.4825], ["Si", 0.3333, 0.3333, 0.4825], ["Si", 0.5, 0.6667, 0.4825], ["Si", 0.5, 0.1667, 0.4825], ["Si", 0.6667, 0.5, 0.4825], ["Si", 0.8333, 0.8333, 0.4825], ["Si", 0.6667, 1.0, 0.4825], ["Si", 0.8333, 0.3333, 0.4825], ["Si", 0.0, 0.6667, 0.4825], ["Si", 0.0, 0.1667, 0.4825], ["C", 0.1667, 0.6667, 0.4689], ["C", 0.3333, 0.0, 0.4689], ["C", 0.1667, 0.1667, 0.4689], ["C", 0.3333, 0.5, 0.4689], ["C", 0.5, 0.8333, 0.4689], ["C", 0.5, 0.3333, 0.4689], ["C", 0.6667, 0.6667, 0.4689], ["C", 0.8333, 0.0, 0.4689], ["C", 0.6667, 0.1667, 0.4689], ["C", 0.8333, 0.5, 0.4689], ["C", 0.0, 0.8333, 0.4689], ["C", 0.0, 0.3333, 0.4689], ["Si", 0.1667, 0.6667, 0.4282], ["Si", 0.3333, 0.0, 0.4282], ["Si", 0.1667, 0.1667, 0.4282], ["Si", 0.3333, 0.5, 0.4282], ["Si", 0.5, 0.8333, 0.4282], ["Si", 0.5, 0.3333, 0.4282], ["Si", 0.6667, 0.6667, 0.4282], ["Si", 0.8333, 0.0, 0.4282], ["Si", 0.6667, 0.1667, 0.4282], ["Si", 0.8333, 0.5, 0.4282], ["Si", 0.0, 0.8333, 0.4282], ["Si", 0.0, 0.3333, 0.4282], ["C", 1.0, 0.5, 0.4148], ["C", 0.1667, 0.8333, 0.4148], ["C", 0.0, 0.0, 0.4148], ["C", 0.1667, 0.3333, 0.4148], ["C", 0.3333, 0.6667, 0.4148], ["C", 0.3333, 0.1667, 0.4148], ["C", 0.5, 0.5, 0.4148], ["C", 0.6667, 0.8333, 0.4148], ["C", 0.5, 1.0, 0.4148], ["C", 0.6667, 0.3333, 0.4148], ["C", 0.8333, 0.6667, 0.4148], ["C", 0.8333, 0.1667, 0.4148], ["Si", 1.0, 0.5, 0.3739], ["Si", 0.1667, 0.8333, 0.3739], ["Si", 0.0, 0.0, 0.3739], ["Si", 0.1667, 0.3333, 0.3739], ["Si", 0.3333, 0.6667, 0.3739], ["Si", 0.3333, 0.1667, 0.3739], ["Si", 0.5, 0.5, 0.3739], ["Si", 0.6667, 0.8333, 0.3739], ["Si", 0.5, 1.0, 0.3739], ["Si", 0.6667, 0.3333, 0.3739], ["Si", 0.8333, 0.6667, 0.3739], ["Si", 0.8333, 0.1667, 0.3739], ["C", 0.1667, 0.6667, 0.3603], ["C", 0.3333, 0.0, 0.3603], ["C", 0.1667, 0.1667, 0.3603], ["C", 0.3333, 0.5, 0.3603], ["C", 0.5, 0.8333, 0.3603], ["C", 0.5, 0.3333, 0.3603], ["C", 0.6667, 0.6667, 0.3603], ["C", 0.8333, 0.0, 0.3603], ["C", 0.6667, 0.1667, 0.3603], ["C", 0.8333, 0.5, 0.3603], ["C", 0.0, 0.8333, 0.3603], ["C", 0.0, 0.3333, 0.3603], ["H", 0.1667, 0.6667, 0.3372], ["H", 0.3333, 0.0, 0.3372], ["H", 0.1667, 0.1667, 0.3372], ["H", 0.3333, 0.5, 0.3372], ["H", 0.5, 0.8333, 0.3372], ["H", 0.5, 0.3333, 0.3372], ["H", 0.6667, 0.6667, 0.3372], ["H", 0.8333, 0.0, 0.3372], ["H", 0.6667, 0.1667, 0.3372], ["H", 0.8333, 0.5, 0.3372], ["H", 0.0, 0.8333, 0.3372], ["H", 0.0, 0.3333, 0.3372], ["Si", 0.9995, 0.5028, 0.999], ["Si", 0.1678, 0.8358, 0.9971], ["Si", 0.0007, 0.999, 0.9984], ["Si", 0.1684, 0.336, 0.0085], ["Si", 0.3288, 0.6659, 0.9991], ["Si", 0.3381, 0.1693, 0.008], ["Si", 0.5058, 0.5065, 0.9983], ["Si", 0.6677, 0.8366, 0.0006], ["Si", 0.5041, 0.999, 0.997], ["Si", 0.6676, 0.3332, 0.9975], ["Si", 0.8314, 0.6673, 0.9989], ["Si", 0.8358, 0.1666, 0.9977], ["C", 0.1654, 0.669, 0.0132], ["C", 0.3359, 0.001, 0.0126], ["C", 0.1686, 0.1674, 0.0139], ["C", 0.3367, 0.5018, 0.0135], ["C", 0.4968, 0.8321, 0.0134], ["C", 0.5028, 0.3377, 0.0131], ["C", 0.6674, 0.6683, 0.0139], ["C", 0.8374, 0.0035, 0.0136], ["C", 0.6684, 0.1667, 0.0121], ["C", 0.8321, 0.4998, 0.013], ["C", 0.0013, 0.8338, 0.0126], ["C", 0.0007, 0.3349, 0.0134], ["Si", 0.1659, 0.6677, 0.0536], ["Si", 0.334, 0.9989, 0.0544], ["Si", 0.166, 0.1657, 0.0558], ["Si", 0.3352, 0.5019, 0.0549], ["Si", 0.4995, 0.8338, 0.0537], ["Si", 0.502, 0.3352, 0.0547], ["Si", 0.6673, 0.6672, 0.0541], ["Si", 0.8334, 0.0001, 0.0538], ["Si", 0.6672, 0.166, 0.0531], ["Si", 0.8334, 0.5003, 0.0535], ["Si", 0.9993, 0.8323, 0.0534], ["Si", 0.9989, 0.3337, 0.0548], ["C", 0.1667, 0.5, 0.0678], ["C", 0.3333, 0.8333, 0.0678], ["C", 0.1667, 1.0, 0.0678], ["C", 0.3333, 0.3333, 0.0678], ["C", 0.5, 0.6667, 0.0678], ["C", 0.5, 0.1667, 0.0678], ["C", 0.6667, 0.5, 0.0678], ["C", 0.8333, 0.8333, 0.0678], ["C", 0.6667, 1.0, 0.0678], ["C", 0.8333, 0.3333, 0.0678], ["C", 0.0, 0.6667, 0.0678], ["C", 0.0, 0.1667, 0.0678], ["Si", 0.1667, 0.5, 0.1086], ["Si", 0.3333, 0.8333, 0.1086], ["Si", 0.1667, 1.0, 0.1086], ["Si", 0.3333, 0.3333, 0.1086], ["Si", 0.5, 0.6667, 0.1086], ["Si", 0.5, 0.1667, 0.1086], ["Si", 0.6667, 0.5, 0.1086], ["Si", 0.8333, 0.8333, 0.1086], ["Si", 0.6667, 1.0, 0.1086], ["Si", 0.8333, 0.3333, 0.1086], ["Si", 0.0, 0.6667, 0.1086], ["Si", 0.0, 0.1667, 0.1086], ["C", 0.1667, 0.6667, 0.1222], ["C", 0.3333, 0.0, 0.1222], ["C", 0.1667, 0.1667, 0.1222], ["C", 0.3333, 0.5, 0.1222], ["C", 0.5, 0.8333, 0.1222], ["C", 0.5, 0.3333, 0.1222], ["C", 0.6667, 0.6667, 0.1222], ["C", 0.8333, 0.0, 0.1222], ["C", 0.6667, 0.1667, 0.1222], ["C", 0.8333, 0.5, 0.1222], ["C", 0.0, 0.8333, 0.1222], ["C", 0.0, 0.3333, 0.1222], ["Si", 0.1667, 0.6667, 0.163], ["Si", 0.3333, 0.0, 0.163], ["Si", 0.1667, 0.1667, 0.163], ["Si", 0.3333, 0.5, 0.163], ["Si", 0.5, 0.8333, 0.163], ["Si", 0.5, 0.3333, 0.163], ["Si", 0.6667, 0.6667, 0.163], ["Si", 0.8333, 0.0, 0.163], ["Si", 0.6667, 0.1667, 0.163], ["Si", 0.8333, 0.5, 0.163], ["Si", 0.0, 0.8333, 0.163], ["Si", 0.0, 0.3333, 0.163], ["C", 1.0, 0.5, 0.1764], ["C", 0.1667, 0.8333, 0.1764], ["C", 0.0, 0.0, 0.1764], ["C", 0.1667, 0.3333, 0.1764], ["C", 0.3333, 0.6667, 0.1764], ["C", 0.3333, 0.1667, 0.1764], ["C", 0.5, 0.5, 0.1764], ["C", 0.6667, 0.8333, 0.1764], ["C", 0.5, 1.0, 0.1764], ["C", 0.6667, 0.3333, 0.1764], ["C", 0.8333, 0.6667, 0.1764], ["C", 0.8333, 0.1667, 0.1764], ["Si", 1.0, 0.5, 0.2173], ["Si", 0.1667, 0.8333, 0.2173], ["Si", 0.0, 0.0, 0.2173], ["Si", 0.1667, 0.3333, 0.2173], ["Si", 0.3333, 0.6667, 0.2173], ["Si", 0.3333, 0.1667, 0.2173], ["Si", 0.5, 0.5, 0.2173], ["Si", 0.6667, 0.8333, 0.2173], ["Si", 0.5, 1.0, 0.2173], ["Si", 0.6667, 0.3333, 0.2173], ["Si", 0.8333, 0.6667, 0.2173], ["Si", 0.8333, 0.1667, 0.2173], ["C", 0.1667, 0.6667, 0.2309], ["C", 0.3333, 0.0, 0.2309], ["C", 0.1667, 0.1667, 0.2309], ["C", 0.3333, 0.5, 0.2309], ["C", 0.5, 0.8333, 0.2309], ["C", 0.5, 0.3333, 0.2309], ["C", 0.6667, 0.6667, 0.2309], ["C", 0.8333, 0.0, 0.2309], ["C", 0.6667, 0.1667, 0.2309], ["C", 0.8333, 0.5, 0.2309], ["C", 0.0, 0.8333, 0.2309], ["C", 0.0, 0.3333, 0.2309], ["H", 0.1667, 0.6667, 0.254], ["H", 0.3333, 0.0, 0.254], ["H", 0.1667, 0.1667, 0.254], ["H", 0.3333, 0.5, 0.254], ["H", 0.5, 0.8333, 0.254], ["H", 0.5, 0.3333, 0.254], ["H", 0.6667, 0.6667, 0.254], ["H", 0.8333, 0.0, 0.254], ["H", 0.6667, 0.1667, 0.254], ["H", 0.8333, 0.5, 0.254], ["H", 0.0, 0.8333, 0.254], ["H", 0.0, 0.3333, 0.254], ["O", 0.8276, 0.1704, 0.6271], ["O", 0.5595, 0.403, 0.6813], ["O", 0.2577, 0.1389, 0.744], ["O", 0.3036, 0.8653, 0.6843], ["O", 0.6875, 0.742, 0.9171], ["O", 0.3355, 0.5777, 0.9043], ["Ti", 0.4822, 0.4999, 0.6654], ["Ca", 0.4884, 0.7781, 0.9354], ["O", 0.6417, 0.1105, 0.6872], ["Ca", 0.5027, 0.1816, 0.6566], ["O", 0.3165, 0.2128, 0.8587], ["O", 0.8232, 0.6634, 0.9637], ["Ca", 0.3829, 0.7145, 0.8618], ["O", 0.2948, 0.4166, 0.6855], ["O", 0.3116, 0.6372, 0.965], ["O", 0.8301, 0.2548, 0.7397], ["O", 0.1676, 0.962, 0.8976], ["Ca", 0.9209, 0.168, 0.8395], ["O", 0.2599, 0.5306, 0.7996], ["Ti", 0.5987, 0.0475, 0.8785], ["Ti", 0.7071, 0.6492, 0.8163], ["O", 0.5867, 0.1969, 0.8959], ["O", 0.4992, 0.5027, 0.6267], ["Ca", 0.3739, 0.0284, 0.9275], ["Ti", 0.4149, 0.6381, 0.7785], ["Ca", 0.7655, 0.3466, 0.8044], ["O", 0.9853, 0.0149, 0.8647], ["Ti", 0.2505, 0.4771, 0.7209], ["O", 0.6659, 0.8428, 0.6279], ["O", 0.5123, 0.4424, 0.9064], ["Ca", 0.5968, 0.9636, 0.8004], ["O", 0.024, 0.0212, 0.9647], ["O", 0.1581, 0.3449, 0.6264], ["O", 0.9702, 0.6519, 0.6743], ["O", 0.642, 0.4626, 0.8139], ["O", 0.1966, 0.2622, 0.9088], ["O", 0.3335, 0.1748, 0.6279], ["O", 0.886, 0.3761, 0.6728], ["O", 0.1259, 0.8143, 0.761], ["Ti", 0.1401, 0.8348, 0.6671], ["Ti", 0.9582, 0.1967, 0.7697], ["Ca", 0.3219, 0.8243, 0.7343], ["O", 0.1631, 0.8367, 0.6278], ["O", 0.6515, 0.3327, 0.9634], ["O", 0.4335, 0.4462, 0.7606], ["Ti", 0.1563, 0.1136, 0.8841], ["O", 0.8123, 0.1662, 0.7963], ["Ca", 0.7443, 0.8511, 0.8747], ["O", 0.5348, 0.1165, 0.8355], ["O", 0.4439, 0.8976, 0.8964], ["O", 0.5144, 0.5151, 0.9637], ["O", 0.1375, 0.6533, 0.8535], ["O", 0.9959, 0.5137, 0.624], ["Ca", 0.1431, 0.1628, 0.651], ["Ca", 0.1686, 0.6882, 0.8034], ["O", 0.5821, 0.2972, 0.7411], ["Ti", 0.4162, 0.2694, 0.7608], ["Ca", 0.9304, 0.4832, 0.7176], ["O", 0.8372, 0.6268, 0.7328], ["Ca", 0.491, 0.8443, 0.6566], ["O", 0.2081, 0.9304, 0.8252], ["Ti", 0.8181, 0.1833, 0.6659], ["O", 0.3854, 0.7916, 0.7827], ["O", 0.8293, 0.6535, 0.6266], ["O", 0.7846, 0.6875, 0.8521], ["O", 0.4422, 0.5311, 0.8548], ["Ca", 0.106, 0.0081, 0.7844], ["O", 0.5911, 0.6742, 0.6816], ["Ti", 0.3635, 0.1059, 0.832], ["O", 0.8599, 0.3641, 0.8501], ["Ti", 0.8569, 0.5121, 0.6461], ["O", 0.79, 0.5385, 0.9122], ["O", 0.9849, 0.9863, 0.6253], ["O", 0.9496, 0.5339, 0.78], ["Ti", 0.6466, 0.1669, 0.7281], ["O", 0.1271, 0.3629, 0.8588], ["Ca", 0.8284, 0.8342, 0.6568], ["O", 0.1612, 0.566, 0.7072], ["O", 0.5437, 0.0147, 0.7487], ["O", 0.9972, 0.4925, 0.9643], ["O", 0.8812, 0.7621, 0.7956], ["O", 0.0718, 0.1964, 0.8002], ["Ca", 0.6111, 0.5477, 0.7235], ["O", 0.0104, 0.4663, 0.9064], ["Ca", 0.1527, 0.5028, 0.6567], ["Ti", 0.0358, 0.4645, 0.868], ["O", 0.4002, 0.6448, 0.7372], ["O", 0.9292, 0.0314, 0.7555], ["O", 0.6699, 0.8477, 0.9666], ["O", 0.1799, 0.8459, 0.9626], ["O", 0.9309, 0.1198, 0.6798], ["Ca", 0.0349, 0.8043, 0.8588], ["O", 0.4952, 0.9889, 0.9624], ["O", 0.6125, 0.9197, 0.8484], ["O", 0.5869, 0.7144, 0.7994], ["O", 0.8535, 0.1814, 0.9631], ["O", 0.5035, 0.0137, 0.6274], ["Ca", 0.0666, 0.1006, 0.7166], ["O", 0.0904, 0.9623, 0.6805], ["O", 0.3624, 0.2, 0.799], ["O", 0.3294, 0.6668, 0.6284], ["O", 0.1132, 0.3246, 0.7411], ["Ca", 0.8458, 0.9938, 0.938], ["Ti", 0.6664, 0.5774, 0.933], ["Ca", 0.7809, 0.3017, 0.93], ["O", 0.7571, 0.0644, 0.8971], ["Ca", 0.2842, 0.3618, 0.8219], ["O", 0.6885, 0.3528, 0.6274], ["Ti", 0.9372, 0.6838, 0.7658], ["Ca", 0.1559, 0.4389, 0.938], ["Ti", 0.3611, 0.4387, 0.8886], ["Ca", 0.0069, 0.6659, 0.9355], ["Ca", 0.6588, 0.4192, 0.8721]]}, "structure_after_r2scan": {"lattice_angstrom": [[9.228, 5.328, 0.0], [-9.228, 5.328, 0.0], [0.0, 0.0, 46.355]], "sites_fractional": [["Si", 0.0, 0.4998, 0.5885], ["Si", 0.166, 0.8322, 0.5918], ["Si", 0.9961, 0.9954, 0.5909], ["Si", 0.1649, 0.3334, 0.5918], ["Si", 0.3329, 0.6641, 0.5926], ["Si", 0.3337, 0.1664, 0.5925], ["Si", 0.4994, 0.4989, 0.5909], ["Si", 0.6659, 0.834, 0.5924], ["Si", 0.4985, 0.9989, 0.5924], ["Si", 0.6683, 0.333, 0.5907], ["Si", 0.8316, 0.6627, 0.5902], ["Si", 0.8316, 0.1641, 0.5908], ["C", 0.1679, 0.6667, 0.5778], ["C", 0.3321, 0.9993, 0.5784], ["C", 0.1657, 0.1656, 0.5786], ["C", 0.3328, 0.4987, 0.578], ["C", 0.4985, 0.8321, 0.5785], ["C", 0.5009, 0.3326, 0.5781], ["C", 0.6664, 0.6666, 0.5782], ["C", 0.8316, 0.9988, 0.5774], ["C", 0.6655, 0.1654, 0.578], ["C", 0.8327, 0.4984, 0.5766], ["C", 0.9988, 0.8298, 0.5777], ["C", 0.9983, 0.3318, 0.5775], ["Si", 0.1675, 0.6672, 0.537], ["Si", 0.3329, 0.9997, 0.5375], ["Si", 0.1667, 0.1666, 0.5375], ["Si", 0.3333, 0.4999, 0.5372], ["Si", 0.4996, 0.833, 0.5376], ["Si", 0.4999, 0.3328, 0.5372], ["Si", 0.6666, 0.667, 0.5372], ["Si", 0.8326, 0.9997, 0.537], ["Si", 0.6662, 0.1661, 0.5371], ["Si", 0.8328, 0.4996, 0.5363], ["Si", 0.9999, 0.8326, 0.537], ["Si", 0.9996, 0.3326, 0.5367], ["C", 0.1667, 0.5, 0.5234], ["C", 0.3333, 0.8333, 0.5234], ["C", 0.1667, 1.0, 0.5234], ["C", 0.3333, 0.3333, 0.5234], ["C", 0.5, 0.6667, 0.5234], ["C", 0.5, 0.1667, 0.5234], ["C", 0.6667, 0.5, 0.5234], ["C", 0.8333, 0.8333, 0.5234], ["C", 0.6667, 1.0, 0.5234], ["C", 0.8333, 0.3333, 0.5234], ["C", 0.0, 0.6667, 0.5234], ["C", 0.0, 0.1667, 0.5234], ["Si", 0.1667, 0.5, 0.4825], ["Si", 0.3333, 0.8333, 0.4825], ["Si", 0.1667, 1.0, 0.4825], ["Si", 0.3333, 0.3333, 0.4825], ["Si", 0.5, 0.6667, 0.4825], ["Si", 0.5, 0.1667, 0.4825], ["Si", 0.6667, 0.5, 0.4825], ["Si", 0.8333, 0.8333, 0.4825], ["Si", 0.6667, 1.0, 0.4825], ["Si", 0.8333, 0.3333, 0.4825], ["Si", 0.0, 0.6667, 0.4825], ["Si", 0.0, 0.1667, 0.4825], ["C", 0.1667, 0.6667, 0.4689], ["C", 0.3333, 0.0, 0.4689], ["C", 0.1667, 0.1667, 0.4689], ["C", 0.3333, 0.5, 0.4689], ["C", 0.5, 0.8333, 0.4689], ["C", 0.5, 0.3333, 0.4689], ["C", 0.6667, 0.6667, 0.4689], ["C", 0.8333, 0.0, 0.4689], ["C", 0.6667, 0.1667, 0.4689], ["C", 0.8333, 0.5, 0.4689], ["C", 0.0, 0.8333, 0.4689], ["C", 0.0, 0.3333, 0.4689], ["Si", 0.1667, 0.6667, 0.4282], ["Si", 0.3333, 0.0, 0.4282], ["Si", 0.1667, 0.1667, 0.4282], ["Si", 0.3333, 0.5, 0.4282], ["Si", 0.5, 0.8333, 0.4282], ["Si", 0.5, 0.3333, 0.4282], ["Si", 0.6667, 0.6667, 0.4282], ["Si", 0.8333, 0.0, 0.4282], ["Si", 0.6667, 0.1667, 0.4282], ["Si", 0.8333, 0.5, 0.4282], ["Si", 0.0, 0.8333, 0.4282], ["Si", 0.0, 0.3333, 0.4282], ["C", 1.0, 0.5, 0.4148], ["C", 0.1667, 0.8333, 0.4148], ["C", 0.0, 0.0, 0.4148], ["C", 0.1667, 0.3333, 0.4148], ["C", 0.3333, 0.6667, 0.4148], ["C", 0.3333, 0.1667, 0.4148], ["C", 0.5, 0.5, 0.4148], ["C", 0.6667, 0.8333, 0.4148], ["C", 0.5, 1.0, 0.4148], ["C", 0.6667, 0.3333, 0.4148], ["C", 0.8333, 0.6667, 0.4148], ["C", 0.8333, 0.1667, 0.4148], ["Si", 1.0, 0.5, 0.3739], ["Si", 0.1667, 0.8333, 0.3739], ["Si", 0.0, 0.0, 0.3739], ["Si", 0.1667, 0.3333, 0.3739], ["Si", 0.3333, 0.6667, 0.3739], ["Si", 0.3333, 0.1667, 0.3739], ["Si", 0.5, 0.5, 0.3739], ["Si", 0.6667, 0.8333, 0.3739], ["Si", 0.5, 1.0, 0.3739], ["Si", 0.6667, 0.3333, 0.3739], ["Si", 0.8333, 0.6667, 0.3739], ["Si", 0.8333, 0.1667, 0.3739], ["C", 0.1667, 0.6667, 0.3603], ["C", 0.3333, 0.0, 0.3603], ["C", 0.1667, 0.1667, 0.3603], ["C", 0.3333, 0.5, 0.3603], ["C", 0.5, 0.8333, 0.3603], ["C", 0.5, 0.3333, 0.3603], ["C", 0.6667, 0.6667, 0.3603], ["C", 0.8333, 0.0, 0.3603], ["C", 0.6667, 0.1667, 0.3603], ["C", 0.8333, 0.5, 0.3603], ["C", 0.0, 0.8333, 0.3603], ["C", 0.0, 0.3333, 0.3603], ["H", 0.1667, 0.6667, 0.3372], ["H", 0.3333, 0.0, 0.3372], ["H", 0.1667, 0.1667, 0.3372], ["H", 0.3333, 0.5, 0.3372], ["H", 0.5, 0.8333, 0.3372], ["H", 0.5, 0.3333, 0.3372], ["H", 0.6667, 0.6667, 0.3372], ["H", 0.8333, 0.0, 0.3372], ["H", 0.6667, 0.1667, 0.3372], ["H", 0.8333, 0.5, 0.3372], ["H", 0.0, 0.8333, 0.3372], ["H", 0.0, 0.3333, 0.3372], ["Si", 0.9981, 0.505, 0.9992], ["Si", 0.1667, 0.8341, 0.9974], ["Si", 0.9995, 0.9982, 0.9984], ["Si", 0.1687, 0.3359, 0.0093], ["Si", 0.3259, 0.6648, 0.9991], ["Si", 0.3367, 0.1683, 0.0072], ["Si", 0.5021, 0.5046, 0.9992], ["Si", 0.6665, 0.836, 0.9993], ["Si", 0.5053, 0.0033, 0.9971], ["Si", 0.6674, 0.3366, 0.9983], ["Si", 0.8302, 0.666, 0.9988], ["Si", 0.8367, 0.1674, 0.9978], ["C", 0.1645, 0.6688, 0.0135], ["C", 0.335, 0.0006, 0.0125], ["C", 0.1674, 0.1665, 0.014], ["C", 0.3356, 0.5024, 0.0141], ["C", 0.4967, 0.8329, 0.0124], ["C", 0.5011, 0.3367, 0.0134], ["C", 0.6664, 0.6686, 0.0135], ["C", 0.8354, 0.0025, 0.0131], ["C", 0.6703, 0.1699, 0.0119], ["C", 0.8316, 0.5008, 0.0135], ["C", 0.0001, 0.8331, 0.0123], ["C", 0.0009, 0.3359, 0.0131], ["Si", 0.1657, 0.6677, 0.0537], ["Si", 0.3339, 0.9991, 0.0543], ["Si", 0.166, 0.1655, 0.0559], ["Si", 0.3348, 0.5018, 0.0552], ["Si", 0.4993, 0.8337, 0.0532], ["Si", 0.5014, 0.3345, 0.0548], ["Si", 0.6671, 0.6673, 0.0538], ["Si", 0.8327, 0.9994, 0.0536], ["Si", 0.6676, 0.1667, 0.0531], ["Si", 0.8334, 0.5006, 0.0537], ["Si", 0.9988, 0.8319, 0.0532], ["Si", 0.9991, 0.334, 0.0549], ["C", 0.1667, 0.5, 0.0678], ["C", 0.3333, 0.8333, 0.0678], ["C", 0.1667, 1.0, 0.0678], ["C", 0.3333, 0.3333, 0.0678], ["C", 0.5, 0.6667, 0.0678], ["C", 0.5, 0.1667, 0.0678], ["C", 0.6667, 0.5, 0.0678], ["C", 0.8333, 0.8333, 0.0678], ["C", 0.6667, 1.0, 0.0678], ["C", 0.8333, 0.3333, 0.0678], ["C", 0.0, 0.6667, 0.0678], ["C", 0.0, 0.1667, 0.0678], ["Si", 0.1667, 0.5, 0.1086], ["Si", 0.3333, 0.8333, 0.1086], ["Si", 0.1667, 1.0, 0.1086], ["Si", 0.3333, 0.3333, 0.1086], ["Si", 0.5, 0.6667, 0.1086], ["Si", 0.5, 0.1667, 0.1086], ["Si", 0.6667, 0.5, 0.1086], ["Si", 0.8333, 0.8333, 0.1086], ["Si", 0.6667, 1.0, 0.1086], ["Si", 0.8333, 0.3333, 0.1086], ["Si", 0.0, 0.6667, 0.1086], ["Si", 0.0, 0.1667, 0.1086], ["C", 0.1667, 0.6667, 0.1222], ["C", 0.3333, 0.0, 0.1222], ["C", 0.1667, 0.1667, 0.1222], ["C", 0.3333, 0.5, 0.1222], ["C", 0.5, 0.8333, 0.1222], ["C", 0.5, 0.3333, 0.1222], ["C", 0.6667, 0.6667, 0.1222], ["C", 0.8333, 0.0, 0.1222], ["C", 0.6667, 0.1667, 0.1222], ["C", 0.8333, 0.5, 0.1222], ["C", 0.0, 0.8333, 0.1222], ["C", 0.0, 0.3333, 0.1222], ["Si", 0.1667, 0.6667, 0.163], ["Si", 0.3333, 0.0, 0.163], ["Si", 0.1667, 0.1667, 0.163], ["Si", 0.3333, 0.5, 0.163], ["Si", 0.5, 0.8333, 0.163], ["Si", 0.5, 0.3333, 0.163], ["Si", 0.6667, 0.6667, 0.163], ["Si", 0.8333, 0.0, 0.163], ["Si", 0.6667, 0.1667, 0.163], ["Si", 0.8333, 0.5, 0.163], ["Si", 0.0, 0.8333, 0.163], ["Si", 0.0, 0.3333, 0.163], ["C", 1.0, 0.5, 0.1764], ["C", 0.1667, 0.8333, 0.1764], ["C", 0.0, 0.0, 0.1764], ["C", 0.1667, 0.3333, 0.1764], ["C", 0.3333, 0.6667, 0.1764], ["C", 0.3333, 0.1667, 0.1764], ["C", 0.5, 0.5, 0.1764], ["C", 0.6667, 0.8333, 0.1764], ["C", 0.5, 1.0, 0.1764], ["C", 0.6667, 0.3333, 0.1764], ["C", 0.8333, 0.6667, 0.1764], ["C", 0.8333, 0.1667, 0.1764], ["Si", 1.0, 0.5, 0.2173], ["Si", 0.1667, 0.8333, 0.2173], ["Si", 0.0, 0.0, 0.2173], ["Si", 0.1667, 0.3333, 0.2173], ["Si", 0.3333, 0.6667, 0.2173], ["Si", 0.3333, 0.1667, 0.2173], ["Si", 0.5, 0.5, 0.2173], ["Si", 0.6667, 0.8333, 0.2173], ["Si", 0.5, 1.0, 0.2173], ["Si", 0.6667, 0.3333, 0.2173], ["Si", 0.8333, 0.6667, 0.2173], ["Si", 0.8333, 0.1667, 0.2173], ["C", 0.1667, 0.6667, 0.2309], ["C", 0.3333, 0.0, 0.2309], ["C", 0.1667, 0.1667, 0.2309], ["C", 0.3333, 0.5, 0.2309], ["C", 0.5, 0.8333, 0.2309], ["C", 0.5, 0.3333, 0.2309], ["C", 0.6667, 0.6667, 0.2309], ["C", 0.8333, 0.0, 0.2309], ["C", 0.6667, 0.1667, 0.2309], ["C", 0.8333, 0.5, 0.2309], ["C", 0.0, 0.8333, 0.2309], ["C", 0.0, 0.3333, 0.2309], ["H", 0.1667, 0.6667, 0.254], ["H", 0.3333, 0.0, 0.254], ["H", 0.1667, 0.1667, 0.254], ["H", 0.3333, 0.5, 0.254], ["H", 0.5, 0.8333, 0.254], ["H", 0.5, 0.3333, 0.254], ["H", 0.6667, 0.6667, 0.254], ["H", 0.8333, 0.0, 0.254], ["H", 0.6667, 0.1667, 0.254], ["H", 0.8333, 0.5, 0.254], ["H", 0.0, 0.8333, 0.254], ["H", 0.0, 0.3333, 0.254], ["O", 0.8287, 0.1622, 0.6266], ["O", 0.566, 0.3937, 0.6814], ["O", 0.257, 0.084, 0.7427], ["O", 0.2852, 0.7975, 0.6837], ["O", 0.6688, 0.6735, 0.9168], ["O", 0.3058, 0.499, 0.9081], ["Ti", 0.4813, 0.4838, 0.6647], ["Ca", 0.4864, 0.6976, 0.9362], ["O", 0.6399, 0.0685, 0.6856], ["Ca", 0.5092, 0.175, 0.6559], ["O", 0.3079, 0.1167, 0.8574], ["O", 0.8191, 0.6541, 0.9637], ["Ca", 0.3716, 0.6391, 0.8656], ["O", 0.2884, 0.3842, 0.6839], ["O", 0.3015, 0.6294, 0.9651], ["O", 0.8242, 0.1782, 0.7403], ["O", 0.1386, 0.8608, 0.8972], ["Ca", 0.9198, 0.1012, 0.8403], ["O", 0.2613, 0.4525, 0.8004], ["Ti", 0.5924, 0.9823, 0.8771], ["Ti", 0.7029, 0.5774, 0.8171], ["O", 0.5773, 0.1331, 0.8936], ["O", 0.501, 0.4977, 0.6264], ["Ca", 0.3628, 0.9609, 0.9268], ["Ti", 0.4112, 0.5598, 0.7784], ["Ca", 0.7526, 0.266, 0.8047], ["O", 0.9807, 0.9366, 0.8611], ["Ti", 0.2314, 0.417, 0.7202], ["O", 0.6675, 0.8358, 0.6274], ["O", 0.4868, 0.3667, 0.9131], ["Ca", 0.5886, 0.8806, 0.8013], ["O", 0.0224, 0.0193, 0.9646], ["O", 0.1568, 0.3379, 0.6267], ["O", 0.9614, 0.6389, 0.6744], ["O", 0.6359, 0.3899, 0.8163], ["O", 0.1794, 0.1643, 0.907], ["O", 0.341, 0.1734, 0.6277], ["O", 0.874, 0.352, 0.6733], ["O", 0.1183, 0.7421, 0.7614], ["Ti", 0.1397, 0.8096, 0.6664], ["Ti", 0.9532, 0.1245, 0.7707], ["Ca", 0.3083, 0.749, 0.7332], ["O", 0.1631, 0.8264, 0.6274], ["O", 0.6544, 0.3498, 0.9639], ["O", 0.4503, 0.391, 0.7606], ["Ti", 0.1456, 0.0213, 0.8823], ["O", 0.8043, 0.086, 0.7969], ["Ca", 0.7395, 0.7877, 0.8755], ["O", 0.5356, 0.0395, 0.8338], ["O", 0.4488, 0.8344, 0.8984], ["O", 0.5003, 0.5074, 0.9645], ["O", 0.1313, 0.58, 0.8533], ["O", 0.994, 0.5041, 0.6248], ["Ca", 0.1493, 0.1556, 0.6506], ["Ca", 0.1645, 0.6054, 0.8033], ["O", 0.5772, 0.2114, 0.7422], ["Ti", 0.4192, 0.2087, 0.7596], ["Ca", 0.9023, 0.4098, 0.7212], ["O", 0.8182, 0.5618, 0.7369], ["Ca", 0.4921, 0.832, 0.6557], ["O", 0.2096, 0.8528, 0.8228], ["Ti", 0.8204, 0.1619, 0.6651], ["O", 0.3784, 0.7119, 0.782], ["O", 0.8286, 0.6426, 0.6262], ["O", 0.7646, 0.6136, 0.8538], ["O", 0.4285, 0.4403, 0.8607], ["Ca", 0.1121, 0.9452, 0.7826], ["O", 0.5852, 0.6579, 0.6812], ["Ti", 0.3629, 0.0276, 0.8294], ["O", 0.8658, 0.2922, 0.847], ["Ti", 0.852, 0.4988, 0.6466], ["O", 0.7767, 0.4878, 0.9128], ["O", 0.9857, 0.9805, 0.6254], ["O", 0.9403, 0.4562, 0.7791], ["Ti", 0.6416, 0.0869, 0.7276], ["O", 0.1252, 0.2949, 0.8605], ["Ca", 0.8262, 0.8203, 0.6549], ["O", 0.1382, 0.5094, 0.7111], ["O", 0.5407, 0.9238, 0.745], ["O", 0.9918, 0.4973, 0.9645], ["O", 0.8893, 0.6879, 0.801], ["O", 0.0709, 0.1285, 0.8005], ["Ca", 0.6087, 0.5354, 0.7231], ["O", 0.9808, 0.3856, 0.9059], ["Ca", 0.1558, 0.4982, 0.6569], ["Ti", 0.0268, 0.3917, 0.8685], ["O", 0.3916, 0.571, 0.7366], ["O", 0.9294, 0.9621, 0.7556], ["O", 0.6695, 0.8447, 0.9649], ["O", 0.1782, 0.8374, 0.9628], ["O", 0.9356, 0.1011, 0.6796], ["Ca", 0.0182, 0.7234, 0.8539], ["O", 0.5091, 0.0127, 0.9627], ["O", 0.5867, 0.8299, 0.8493], ["O", 0.5877, 0.6436, 0.7988], ["O", 0.8603, 0.1829, 0.9629], ["O", 0.5017, 0.005, 0.6273], ["Ca", 0.0624, 0.0528, 0.7159], ["O", 0.1164, 0.9544, 0.6795], ["O", 0.3618, 0.1291, 0.7973], ["O", 0.3272, 0.6576, 0.6278], ["O", 0.1089, 0.2607, 0.7417], ["Ca", 0.8483, 0.994, 0.9372], ["Ti", 0.6538, 0.517, 0.936], ["Ca", 0.7531, 0.2692, 0.9307], ["O", 0.7645, 0.0102, 0.8909], ["Ca", 0.2801, 0.2859, 0.8249], ["O", 0.686, 0.3452, 0.6269], ["Ti", 0.9315, 0.6131, 0.768], ["Ca", 0.1223, 0.4132, 0.9427], ["Ti", 0.3326, 0.357, 0.8942], ["Ca", 0.9976, 0.6693, 0.935], ["Ca", 0.6224, 0.3678, 0.8736]]}, "definitions": "The barrier for holes is the channel's valence edge less the insulator's, and that for electrons is the insulator's conduction edge less the channel's. By our own rule, the glass's valence edge passes over one filled level for every 20 anions, which in oxides usually puts it 0.2 to 0.7 eV under the highest, and with nitrogen can put it further. Its conduction edge passes over up to as many empty levels that are spread over fewer than ten atoms.", "run_times": ["r²SCAN and HSE06 on the channel's crystal (8 atoms): 8 s on 16 vCPUs (Intel Xeon).", "melt, quench and vibrations of the glass with PET-MAD, 6 runs (108 atoms): 1,828 to 1,943 s each on 4 vCPUs (AMD EPYC).", "r²SCAN relaxation of the glass in the DFT code, 6 runs (108 atoms): 170 to 753 s each on 16 vCPUs (AMD EPYC, Intel Xeon).", "levels of the glass in the DFT code, once with HSE06 and twice with dielectric-dependent PBE0, 6 runs (108 atoms): 351 to 775 s each on 16 vCPUs (AMD EPYC, Intel Xeon).", "melt and quench of the insulator on the channel with PET-MAD, 10 runs (281 atoms): 707 to 1,510 s each on 16 vCPUs (AMD EPYC, Intel Xeon).", "r²SCAN relaxation of the stack in the DFT code, 10 runs (377 atoms): 262 to 895 s each on 16 vCPUs (AMD EPYC, Intel Xeon)."]}